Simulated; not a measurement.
{"formula": "C13H17NO3SSe2", "space_group": "P-1", "property": "orbital make-up of the electronic states", "method": {"name": "r²SCAN+rVV10, with Löwdin's projections of the states", "program": "our DFT code", "known_error": "In our tests on 61 crystals, our DFT code and VASP agreed within 0.05 eV on a centre and 1 point on a share nine times in ten, but another choice of orbitals often changes a share by 10 to 60% of itself, and typically moves a centre by 0.1 eV, or by 0.3 for an early metal's d and 0.7 for a metal's p."}, "notes": ["Our DFT code projects the states on free atoms' orbitals, made orthogonal by Löwdin's method, and our own script averages over energy, so counts and shares are approximate.", "A shell's centre is the mean energy of the middle 80% of its filled states, over all its element's atoms, and its marks are the means around their 10% and 90% points. Its count includes its share of the bonds, so a formally empty shell has one too.", "Energies are from the valence-band top, and states are counted down to −12 eV. A shell may have gaps between its marks, so its centre is a mean and needn't be a level. Weight in a distant band can pull a mark far out, and the centre too.", "The shares of the highest filled and the lowest empty state are means over any states that are degenerate with them. Those within 0.3 eV can differ, since a flatter band nearby can outweigh that state.", "The rest of the states lies in shells that aren't named, such as most elements' outer s, or in no orbital, as between the atoms.", "These states are calculated without spin–orbit coupling, which would split Se 4p."], "caution": "Some of these results are doubtful; see the notes after them.", "values": {"filled_shells": {"C 2p": {"electrons_per_atom": 2.9, "centre_eV": -5.73, "lower_mark_eV": -10.0, "upper_mark_eV": -2.4}, "H 1s": {"electrons_per_atom": 0.7, "centre_eV": -6.36, "lower_mark_eV": -10.7, "upper_mark_eV": -3.4}, "O 2p": {"electrons_per_atom": 4.8, "centre_eV": -4.8, "lower_mark_eV": -8.6, "upper_mark_eV": -2.6}, "N 2p": {"electrons_per_atom": 3.8, "centre_eV": -5.77, "lower_mark_eV": -10.7, "upper_mark_eV": -1.7}, "Se 4p": {"electrons_per_atom": 4.0, "centre_eV": -2.55, "lower_mark_eV": -5.6, "upper_mark_eV": -0.1}, "S 3p": {"electrons_per_atom": 1.5, "centre_eV": -8.35, "lower_mark_eV": -10.6, "upper_mark_eV": -5.2}}, "shares_within_0.3_eV_of_the_valence_band_top_percent": {"Se 4p": 93, "C 2p": 4, "O 2p": 1, "H 1s": 1, "the rest": 2}, "shares_within_0.3_eV_of_the_conduction_band_bottom_percent": {"Se 4p": 83, "C 2p": 5, "H 1s": 2, "O 2p": 1, "the rest": 10}, "shares_of_the_highest_filled_state_percent": {"Se 4p": 93, "C 2p": 4, "H 1s": 1, "the rest": 2}, "shares_of_the_lowest_empty_state_percent": {"Se 4p": 83, "C 2p": 5, "H 1s": 2, "O 2p": 1, "the rest": 10}}, "structure": {"cell": {"a": 6.242, "b": 10.452, "c": 11.464, "alpha": 99.47, "beta": 97.97, "gamma": 97.19}, "sites": [["C", "2i", 0.0072, 0.407, 0.3557], ["C", "2i", 0.0281, 0.2298, 0.9671], ["C", "2i", 0.0364, 0.2355, 0.4734], ["C", "2i", 0.0797, 0.7849, 0.1635], ["C", "2i", 0.134, 0.8099, 0.9527], ["C", "2i", 0.1313, 0.3434, 0.4307], ["C", "2i", 0.1892, 0.8046, 0.558], ["C", "2i", 0.2166, 0.6374, 0.6773], ["C", "2i", 0.1761, 0.1635, 0.5484], ["C", "2i", 0.2681, 0.7062, 0.1724], ["C", "2i", 0.3163, 0.7422, 0.6337], ["C", "2i", 0.3416, 0.7464, 0.9685], ["C", "2i", 0.4372, 0.7572, 0.1011], ["H", "2i", 0.0413, 0.2439, 0.7819], ["H", "2i", 0.0538, 0.7859, 0.8592], ["H", "2i", 0.0831, 0.4898, 0.3225], ["H", "2i", 0.0778, 0.0952, 0.5894], ["H", "2i", 0.1582, 0.1681, 0.9725], ["H", "2i", 0.1814, 0.9163, 0.9738], ["H", "2i", 0.1785, 0.5471, 0.9294], ["H", "2i", 0.2053, 0.6028, 0.1344], ["H", "2i", 0.266, 0.8865, 0.5237], ["H", "2i", 0.2209, 0.3745, 0.0787], ["H", "2i", 0.273, 0.1063, 0.4929], ["H", "2i", 0.3056, 0.3775, 0.4564], ["H", "2i", 0.2898, 0.2313, 0.6189], ["H", "2i", 0.3417, 0.7114, 0.2654], ["H", "2i", 0.4912, 0.7739, 0.659], ["H", "2i", 0.4641, 0.7962, 0.9249], ["H", "2i", 0.4205, 0.2934, 0.8904], ["O", "2i", 0.1216, 0.3654, 0.003], ["O", "2i", 0.3002, 0.4225, 0.7486], ["O", "2i", 0.4035, 0.3848, 0.2153], ["N", "2i", 0.3076, 0.6065, 0.9118], ["Se", "2i", 0.1983, 0.9706, 0.233], ["Se", "2i", 0.4536, 0.0574, 0.8233], ["S", "2i", 0.3687, 0.5621, 0.78]], "relaxed_in": "r²SCAN+rVV10", "starting_structure": "a measured one from the Crystallography Open Database"}, "ground_state": {"method": "r²SCAN+rVV10", "program": "our DFT code", "energy_above_hull_meV_per_atom": 180, "magnetic_order": "none"}, "notes_on_the_results": {"notes": ["What a shell has below the lowest energy that is counted, as in the 2s bands of N, O and F, is left out, so its count can be short. That limit may run through a band here, so the marks and centres of H 1s, N 2p and S 3p may depend on it.", "The remaining notes are on the crystal's structure and ground state.", "Its volume ends 6% smaller than in the measured structure from which it began. The calculation leaves out thermal and zero-point expansion.", "In our tests on crystals of molecules, so narrow a gap in r²SCAN+rVV10 was typically 25 to 40% narrower than HSE06's, which may itself be too narrow."]}, "run_times": {"this_property": ["Our DFT code, r²SCAN+rVV10 single point with density of states (74 atoms, 36 k-points, 270-point k-mesh for the density of states): 6.2 min on 16 vCPUs (Intel Xeon)."]}}